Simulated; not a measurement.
{"formula": "C15H10F5NO", "space_group": "Cc", "property": "orbital make-up of the electronic states", "method": {"name": "r²SCAN+rVV10, with Löwdin's projections of the states", "program": "our DFT code", "known_error": "In our tests on 61 crystals, our DFT code and VASP agreed within 0.05 eV on a centre and 1 point on a share nine times in ten, but another choice of orbitals often changes a share by 10 to 60% of itself, and typically moves a centre by 0.1 eV, or by 0.3 for an early metal's d and 0.7 for a metal's p."}, "notes": ["Our DFT code projects the states on free atoms' orbitals, made orthogonal by Löwdin's method, and our own script averages over energy, so counts and shares are approximate.", "A shell's centre is the mean energy of the middle 80% of its filled states, over all its element's atoms, and its marks are the means around their 10% and 90% points. Its count includes its share of the bonds, so a formally empty shell has one too.", "Energies are from the valence-band top, and states are counted down to −12 eV. A shell may have gaps between its marks, so its centre is a mean and needn't be a level. Weight in a distant band can pull a mark far out, and the centre too.", "The shares of the highest filled and the lowest empty state are means over any states that are degenerate with them. Those within 0.3 eV can differ, since a flatter band nearby can outweigh that state.", "The rest of the states lies in shells that aren't named, such as most elements' outer s, or in no orbital, as between the atoms.", "The remaining notes are on the crystal's structure and ground state.", "In a crystal of molecules, the gap in r²SCAN+rVV10 was typically 35 to 45% narrower than by G₀W₀ in our tests."], "caution": "Some of these results are doubtful; see the notes after them.", "values": {"filled_shells": {"C 2p": {"electrons_per_atom": 2.6, "centre_eV": -4.97, "lower_mark_eV": -9.9, "upper_mark_eV": -0.7}, "H 1s": {"electrons_per_atom": 0.7, "centre_eV": -5.19, "lower_mark_eV": -10.4, "upper_mark_eV": -2.5}, "O 2p": {"electrons_per_atom": 4.7, "centre_eV": -3.14, "lower_mark_eV": -6.8, "upper_mark_eV": -0.8}, "N 2p": {"electrons_per_atom": 3.7, "centre_eV": -5.55, "lower_mark_eV": -9.9, "upper_mark_eV": -1.0}, "F 2p": {"electrons_per_atom": 5.2, "centre_eV": -6.4, "lower_mark_eV": -9.6, "upper_mark_eV": -3.6}}, "shares_within_0.3_eV_of_the_valence_band_top_percent": {"C 2p": 83, "N 2p": 6, "H 1s": 4, "O 2p": 3, "F 2p": 2, "the rest": 1}, "shares_within_0.3_eV_of_the_conduction_band_bottom_percent": {"C 2p": 77, "O 2p": 8, "N 2p": 5, "F 2p": 5, "the rest": 5}, "shares_of_the_highest_filled_state_percent": {"C 2p": 74, "N 2p": 14, "O 2p": 7, "H 1s": 3, "F 2p": 1, "the rest": 1}, "shares_of_the_lowest_empty_state_percent": {"C 2p": 75, "O 2p": 7, "N 2p": 5, "F 2p": 5, "H 1s": 1, "the rest": 6}}, "structure": {"cell": {"a": 12.791, "b": 10.776, "c": 9.611, "beta": 105.52}, "sites": [["C", "4a", 0, 0.0175, 0], ["C", "4a", 0.0754, 0.2962, 0.0525], ["C", "4a", 0.1766, 0.2236, 0.0598], ["C", "4a", 0.1739, 0.1066, 0.9956], ["C", "4a", 0.2084, 0.4296, 0.8137], ["C", "4a", 0.2226, 0.3156, 0.7539], ["C", "4a", 0.278, 0.2731, 0.1281], ["C", "4a", 0.2686, 0.0422, 0.993], ["C", "4a", 0.2624, 0.0783, 0.4139], ["C", "4a", 0.2983, 0.4945, 0.8925], ["C", "4a", 0.3259, 0.2677, 0.7726], ["C", "4a", 0.3728, 0.2091, 0.1322], ["C", "4a", 0.368, 0.0949, 0.0638], ["C", "4a", 0.4028, 0.4498, 0.9099], ["C", "4a", 0.4144, 0.3354, 0.8495], ["H", "4a", 0.0395, 0.2696, 0.1392], ["H", "4a", 0.0141, 0.2807, 0.9505], ["H", "4a", 0.0587, 0.0196, 0.8237], ["H", "4a", 0.0935, 0.3952, 0.0628], ["H", "4a", 0.2104, 0.1452, 0.4487], ["H", "4a", 0.2282, 0.0653, 0.2977], ["H", "4a", 0.2823, 0.3648, 0.1759], ["H", "4a", 0.3427, 0.1189, 0.4305], ["H", "4a", 0.4506, 0.2499, 0.1856], ["H", "4a", 0.442, 0.0456, 0.0643], ["O", "4a", 0.0093, 0.0385, 0.1284], ["N", "4a", 0.0724, 0.0503, 0.9276], ["F", "4a", 0.0125, 0.2153, 0.3705], ["F", "4a", 0.1086, 0.4741, 0.7975], ["F", "4a", 0.1368, 0.2507, 0.6814], ["F", "4a", 0.2824, 0.3969, 0.4509], ["F", "4a", 0.3395, 0.1564, 0.7207]], "relaxed_in": "r²SCAN+rVV10", "starting_structure": "a measured one from the Crystallography Open Database"}, "ground_state": {"method": "r²SCAN+rVV10", "program": "our DFT code", "energy_above_hull_meV_per_atom": 331, "magnetic_order": "none"}, "notes_on_the_results": {"notes": ["What a shell has below the lowest energy that is counted, as in the 2s bands of N, O and F, is left out, so its count can be short. That limit may run through a band here, so the marks and centres of H 1s may depend on it.", "The remaining notes are on the crystal's structure and ground state.", "Its volume ends 9% smaller and its cell's b ends 6% shorter than in the measured structure from which it began. The calculation leaves out thermal and zero-point expansion."]}, "run_times": {"this_property": ["Our DFT code, r²SCAN+rVV10 single point with density of states (64 atoms, 3×3×3 k-mesh, 294-point k-mesh for the density of states): 5.0 min on 16 vCPUs (Intel Xeon)."]}}